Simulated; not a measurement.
{"formula": "Li2Si", "space_group": "R-3m", "property": "Seebeck coefficient against doping and temperature", "of": {"carriers": "holes"}, "method": {"name": "Boltzmann equation at a constant relaxation time, on r²SCAN's bands with spin–orbit coupling", "program": "The DFT code and BoltzTraP2 26.3.1", "known_error": "In our tests on six undoped semimetals at 300 K, it had the wrong sign in four, and missed the measured coefficients by 9 to 177 μV/K. In later tests with the DFT code on ScAs and WSi₂, whose bands overlap by over 1 eV, it had the right signs, and missed their small coefficients by up to 7 μV/K. Our only test on a doped crystal whose bands overlap by over 0.1 eV in r²SCAN was Cu₃SbSe₄, which is really a semiconductor, and there it missed measured coefficients by up to 340 μV/K."}, "notes": ["Each mass is that of one parabolic band with as many holes and the same conductivity or Seebeck coefficient. Those are of the holes alone, and count the undoped crystal's own among them. The Seebeck mass is null where no such band was found.", "The values without an axis are for grains of all orientations side by side.", "While one sign of carrier conducts, the coefficient depends on how the relaxation time changes with energy, and not on its length. The second set of values has scattering in proportion to the density of states, which in doped crystals missed measurements by more, nearly always falling short, and sometimes had the wrong sign. Among undoped semimetals it had the measured sign in CoSi, NbP, NbAs, TaAs and ScAs, but on r²SCAN's bands not in Fe₂VAl.", "Doping only moves the Fermi level in the static crystal's bands, which is crude at 10²¹ per cm³. Phonon drag and polarons are left out, and whether the crystal can be so doped or so heated isn't calculated.", "The remaining notes are on the crystal's structure and ground state.", "A real form can lie above another if it is made at high pressure or temperature. DFT can also misrank two forms, as r²SCAN puts rutile above anatase, and hcp Co above bcc."], "caution": "Some of these results are doubtful; see the notes after them.", "structure": {"cell": {"a": 4.343, "c": 18.48}, "sites": [["Li", "6c", 0, 0, 0.1448], ["Li", "6c", 0, 0, 0.2949], ["Si", "6c", 0, 0, 0.4387]], "relaxed_in": "r²SCAN", "starting_structure": "a calculated one from the Materials Project"}, "values": {"net_doping_per_cm3": [1e+18, 1e+19, 1e+20, 1e+21], "seebeck_coefficient_microvolt_per_K": {"300 K": [-3, -3, -3, -3], "600 K": [-5, -5, -5, -6], "900 K": [-8, -8, -8, -9]}, "seebeck_coefficient_with_scattering_by_density_of_states_microvolt_per_K": {"300 K": [-1, -1, -1, -2], "600 K": [-1, -1, -1, -3], "900 K": [-1, -1, -2, -5]}, "seebeck_coefficient_by_axis_microvolt_per_K": {"a": {"300 K": [-2, -2, -3, -3], "600 K": [-5, -5, -5, -6], "900 K": [-7, -7, -7, -9]}, "c": {"300 K": [-5, -5, -5, -5], "600 K": [-10, -10, -10, -10], "900 K": [-15, -15, -15, -15]}}, "conductivity_over_relaxation_time_1e18_per_ohm_m_s": {"300 K": [350, 350, 350, 340], "600 K": [350, 350, 350, 340], "900 K": [350, 350, 350, 340]}, "conductivity_over_relaxation_time_by_axis_1e18_per_ohm_m_s": {"a": {"300 K": [470, 470, 470, 450], "600 K": [470, 470, 460, 450], "900 K": [460, 460, 460, 450]}, "c": {"300 K": [120, 120, 120, 110], "600 K": [120, 120, 120, 110], "900 K": [120, 120, 120, 110]}}, "undoped_seebeck_coefficient_microvolt_per_K": {"300 K": -3, "600 K": -5, "900 K": -8}, "undoped_seebeck_coefficient_with_scattering_by_density_of_states_microvolt_per_K": {"300 K": -1, "600 K": -1, "900 K": -1}, "undoped_seebeck_coefficient_by_axis_microvolt_per_K": {"a": {"300 K": -2, "600 K": -5, "900 K": -7}, "c": {"300 K": -5, "600 K": -10, "900 K": -15}}, "undoped_conductivity_over_relaxation_time_1e18_per_ohm_m_s": {"300 K": 350, "600 K": 350, "900 K": 350}, "undoped_conductivity_over_relaxation_time_by_axis_1e18_per_ohm_m_s": {"a": {"300 K": 470, "600 K": 470, "900 K": 460}, "c": {"300 K": 120, "600 K": 120, "900 K": 120}}, "undoped_carriers_of_each_sign_per_cm3": {"300 K": 4e+21, "600 K": 4e+21, "900 K": 4e+21}, "fermi_level_below_the_valence_band_top_eV": {"300 K": [2.01, 2.01, 2.02, 2.11], "600 K": [2.01, 2.01, 2.02, 2.11], "900 K": [2.01, 2.01, 2.02, 2.11]}, "conductivity_mass_in_electron_masses": {"300 K": [0.73, 0.73, 0.74, 0.78], "600 K": [0.74, 0.74, 0.74, 0.78], "900 K": [0.74, 0.74, 0.74, 0.79]}, "seebeck_mass_in_electron_masses": {"300 K": [null, null, null, null], "600 K": [null, null, null, null], "900 K": [0.16, 0.16, 0.16, 0.14]}, "overlap_of_these_bands_eV": 2.98}, "ground_state": {"method": "r²SCAN", "program": "dft", "energy_above_hull_meV_per_atom": 37, "magnetic_order": "none"}, "notes_on_the_results": {"notes": ["The undoped crystal's own electrons and holes change the coefficient by 10 μV/K or more up to 10²¹ per cm³ at 300 K, up to 10²¹ at 600 K and up to 10²¹ at 900 K, and the second set's often at heavier doping and lower temperature too. Those values, of which some even have their sign reversed, hang on the overlap, and on giving electrons and holes the same relaxation time. r²SCAN can close a real gap. HSE06 gives these bands no gap.", "The bands have an overlap of 2.98 eV, against an overlap of 2.82 eV without spin–orbit coupling. A narrow gap or an overlap can change much with the method, and these results with it.", "Within 0.3 eV of their top, the valence bands have maxima at a point near k = (0, 0, 0.84) (2 valleys). Here k is in the reciprocal axes of the conventional cell. Valleys with a barrier of under 15 meV between them count as one.", "BoltzTraP2 interpolated the bands from 821 k-points that symmetry leaves distinct, and misses further points in and around the overlap by about 4 meV.", "If the real crystal has a gap, even HSE06 may leave it too narrow or closed, since the structure was relaxed without one, which can move the bonds that set it.", "The undoped values hang on the overlap, and the coefficient above all on the assumption that electrons and holes have the same relaxation time.", "No doping that was calculated gives the coefficient the carriers' own sign, so they have no power factor.", "The remaining notes are on the crystal's structure and ground state.", "Another structure of this formula, one from OQMD in space group C2/m, lies 32 meV per atom below the crystal."]}, "run_times": {"this_property": ["r²SCAN+SOC single point with band energies, 4 runs (6 atoms, 675 k-points): from 6 s (bands at 48 k-points) to 11 s (bands at 259 k-points) on 16 vCPUs (AMD EPYC), summing to 38 s.", "BoltzTraP2, band interpolation and Boltzmann transport (6 atoms, 9 bands, 821 irreducible k-points): 33 s on 4 vCPUs (Intel Xeon).", "BoltzTraP2, band interpolation and search for valleys (6 atoms, 9 bands, 821 irreducible k-points): 27 s on 4 vCPUs (Intel Xeon).", "Together these used 14 vCPU-minutes."]}}